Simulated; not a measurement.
{"formula": "Zn2InO2(PO4)", "space_group": "C2/c", "property": "Seebeck coefficient against doping and temperature", "of": {"carriers": "holes"}, "method": {"name": "Boltzmann equation at a constant relaxation time, on r²SCAN's bands with spin–orbit coupling", "program": "The DFT code and BoltzTraP2 26.3.1", "known_error": "In our only tests with gaps over 1 eV in r²SCAN, on three oxides and TiCoSb, whose gaps reach 2.2 eV, it fell short of all 14 measured coefficients, typically by a third."}, "notes": ["BoltzTraP2 interpolated the bands from 212 k-points that symmetry leaves distinct, and misses further points near the edges by about 1 meV.", "Each mass is that of one parabolic band with as many holes and the same conductivity or Seebeck coefficient.", "The values without an axis are for grains of all orientations side by side. In so low a symmetry the axes are the conductivity's principal ones, which are found anew at each doping and temperature.", "While one sign of carrier conducts, the coefficient depends on how the relaxation time changes with energy, and not on its length. The second set of values has scattering in proportion to the density of states, which in doped crystals missed measurements by more, nearly always falling short, and sometimes had the wrong sign.", "Doping only moves the Fermi level in the static crystal's bands, which is crude at 10²¹ per cm³. Phonon drag and polarons are left out, and whether the crystal can be so doped or so heated isn't calculated.", "The remaining notes are on the crystal's structure and ground state.", "The gap in r²SCAN is typically 20 to 30% too narrow, by our tests."], "caution": "Some of these results are doubtful; see the notes after them.", "values": {"net_doping_per_cm3": [1e+18, 1e+19, 1e+20, 1e+21], "seebeck_coefficient_microvolt_per_K": {"300 K": [703, 505, 310, 134], "600 K": [783, 584, 386, 192], "900 K": [820, 622, 423, 226]}, "seebeck_coefficient_with_scattering_by_density_of_states_microvolt_per_K": {"300 K": [635, 437, 244, 84], "600 K": [732, 534, 337, 150], "900 K": [782, 584, 386, 192]}, "seebeck_coefficient_by_axis_microvolt_per_K": {"best conducting": {"300 K": [698, 500, 305, 129], "600 K": [781, 583, 385, 192], "900 K": [819, 621, 423, 226]}, "second": {"300 K": [706, 507, 312, 130], "600 K": [775, 576, 378, 182], "900 K": [810, 612, 413, 216]}, "third": {"300 K": [730, 533, 342, 187], "600 K": [824, 626, 428, 231], "900 K": [856, 658, 460, 261]}}, "conductivity_over_relaxation_time_1e18_per_ohm_m_s": {"300 K": [0.011, 0.1, 1.0, 9.1], "600 K": [0.0078, 0.078, 0.77, 7.1], "900 K": [0.006, 0.06, 0.6, 5.6]}, "conductivity_over_relaxation_time_by_axis_1e18_per_ohm_m_s": {"best conducting": {"300 K": [0.017, 0.17, 1.6, 14], "600 K": [0.012, 0.12, 1.2, 11], "900 K": [0.0092, 0.092, 0.92, 8.6]}, "second": {"300 K": [0.013, 0.13, 1.3, 11], "600 K": [0.0092, 0.092, 0.91, 8.2], "900 K": [0.0068, 0.068, 0.68, 6.2]}, "third": {"300 K": [0.0021, 0.021, 0.21, 2.2], "600 K": [0.0022, 0.022, 0.22, 2.2], "900 K": [0.002, 0.02, 0.2, 2.0]}}, "fermi_level_below_the_valence_band_top_eV": {"300 K": [-0.15, -0.09, -0.03, 0.05], "600 K": [-0.36, -0.24, -0.12, 0.01], "900 K": [-0.59, -0.41, -0.23, -0.04]}, "conductivity_mass_in_electron_masses": {"300 K": [2.7, 2.7, 2.7, 3.1], "600 K": [3.6, 3.6, 3.7, 4.0], "900 K": [4.7, 4.7, 4.7, 5.0]}, "seebeck_mass_in_electron_masses": {"300 K": [5.1, 5.1, 5.1, 5.2], "600 K": [4.7, 4.7, 4.7, 4.5], "900 K": [4.2, 4.2, 4.2, 4.0]}, "highest_power_factor_over_relaxation_time_1e10_W_per_m_K2_s": {"300 K": 17, "600 K": 26, "900 K": 29}, "doping_at_that_power_factor_per_cm3": {"300 K": 8e+20, "600 K": 1e+21, "900 K": 1e+21}, "seebeck_coefficient_at_that_power_factor_microvolt_per_K": {"300 K": 152, "600 K": 192, "900 K": 226}, "gap_of_these_bands_eV": 2.8}, "structure": {"cell": {"a": 11.473, "b": 6.41, "c": 6.545, "beta": 105.05}, "sites": [["Zn", "8f", 0.2326, 0.0837, 0.1397], ["In", "4e", 0, 0.8083, 0.25], ["P", "4e", 0, 0.3308, 0.25], ["O", "8f", 0.039, 0.1817, 0.0942], ["O", "8f", 0.1018, 0.4732, 0.3688], ["O", "8f", 0.1861, 0.1319, 0.8147]], "relaxed_in": "r²SCAN", "starting_structure": "a calculated one from the Alexandria database"}, "ground_state": {"method": "r²SCAN", "program": "dft", "energy_above_hull_meV_per_atom": 36, "magnetic_order": "none"}, "notes_on_the_results": {"notes": ["The bands have a gap of 2.80 eV, against a gap of 2.80 eV without spin–orbit coupling.", "Within 0.3 eV of their top, the valence bands have maxima at the zone-boundary point k = (1, 0, −0.5) (one valley, shared by 2 bands) and at a point near k = (0.5, 0, 0.02) (2 valleys, 0.28 eV lower). Here k is in the reciprocal axes of the conventional cell. Valleys with a barrier of under 15 meV between them count as one.", "The highest power factor is sought among the dopings of 10¹⁷ to 10²¹ per cm³ that give the coefficient the carriers' own sign, and leave the Fermi level within 0.5 eV of the gap. At 600 and 900 K it is still rising at one of those limits."]}, "run_times": {"this_property": ["r²SCAN+SOC single point with band energies, 3 runs (20 atoms, 48 k-points): from 19 s (bands at 48 k-points) to 42 s (bands at 149 k-points) on 16 vCPUs, summing to 85 s.", "BoltzTraP2, band interpolation and Boltzmann transport (20 atoms, 11 bands, 212 irreducible k-points): 5 s on 4 vCPUs (Intel Xeon).", "BoltzTraP2, band interpolation and search for valleys (20 atoms, 11 bands, 212 irreducible k-points): 3 s on 4 vCPUs (Intel Xeon).", "Together these used 23 vCPU-minutes."]}}